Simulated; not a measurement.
{"formula": "Ba4OCl6", "space_group": "P6_3mc", "property": "piezoelectric response", "method": {"name": "r²SCAN+rVV10, from the Berry phases and stresses of strained cells, the Born charges and the vibrations at Γ, at 0 K, with the response to a field in r²SCAN", "program": "dft", "known_error": "In our tests of r²SCAN on three crystals like wurtzite, d₃₃ was 2 to 20% from the measured one, and a soft crystal's coefficients, or those whose electrons' and atoms' parts largely cancel, can be much further off."}, "notes": ["The coefficients are the independent ones of one domain, in Voigt's notation, with x along a and y in the plane of a and b. e is for a held strain, and d for a free crystal. Both change sign in the inverted crystal.", "The remaining notes are on the crystal's structure and ground state.", "The gap of a halide in r²SCAN+rVV10 is typically 25 to 35% too narrow, by our tests."], "structure": {"cell": {"a": 9.968, "c": 7.487}, "sites": [["Ba", "2b", "1/3", "2/3", 0], ["Ba", "6c", 0.1955, 0.8045, 0.4349], ["O", "2b", "1/3", "2/3", 0.3333], ["Cl", "6c", 0.1448, 0.8552, 0.0325], ["Cl", "6c", 0.4716, 0.5284, 0.7199]], "relaxed_in": "r²SCAN+rVV10", "starting_structure": "a measured one from the Crystallography Open Database"}, "values": {"largest_longitudinal_e_C_per_m2": 0.33, "largest_longitudinal_d_pC_per_N": 14.3, "largest_shear_d_pC_per_N": 15.4, "size_of_hydrostatic_d_pC_per_N": 4.7, "largest_longitudinal_g_mV_m_per_N": 184, "largest_thickness_coupling_k2_percent": 3.6, "largest_shear_thickness_coupling_k2_percent": 3.9, "largest_clamped_film_e31f_C_per_m2": 0.28, "largest_harvesting_figure_GPa": 1.1, "e_C_per_m2": {"e15": 0.05, "e31": 0.08, "e33": -0.33}, "d_pC_per_N": {"d15": 3.6, "d31": 4.8, "d33": -14.3}, "elastic_constants_GPa": {"C11": 59.9, "C12": 32.0, "C13": 25.5, "C33": 40.0, "C44": 13.0}}, "ground_state": {"method": "r²SCAN+rVV10", "program": "dft", "energy_above_hull_meV_per_atom": 0, "magnetic_order": "none"}, "notes_on_the_results": {"notes": ["The longitudinal e is largest in size along c, at −0.33 C/m². Of that, 0.00 comes from the electrons with the atoms held, and −0.33 from the atoms' shifts, which follow the vibration at 137 cm⁻¹ (81% Cl and 19% Ba, by kinetic energy).", "A plate's most nearly longitudinal thickness vibration has a coupling k² of up to 3.6%, with the plate's normal along c. Along it, the static permittivity with the cell held is 8.1, and the stiffness against stretching is 40 GPa. A shear thickness vibration's k² is up to 3.9%, with the normal along any direction 32° from c. Its motion is along (x, y, z) = (0.78, 0.00, −0.63) if the normal lies between x and z, with an e of 0.18 C/m² in size and a stiffness at zero field of 11.7 GPa. The static permittivity along that normal is 7.9.", "In a film that its substrate holds in the plane, the transverse coefficient e₃₁,f, which is the charge on its faces for a stretch in the plane, is up to 0.28 C/m² in size, with the film's normal along c. With that normal, e₃₁,f is +0.28 C/m² for any stretch in the plane. Of the +0.28, 0.00 comes from the electrons with the atoms held, and +0.28 from the atoms' shifts, to which the vibration at 106 cm⁻¹ (68% Cl and 32% Ba, by kinetic energy) gives +0.33. The harvesting figure e₃₁,f²/ε is up to 1.1 GPa, with the normal along c, where the film's relative permittivity is 8.4.", "In size, the largest longitudinal d is 14.3 pC/N, along c. The largest voltage coefficient g of a plate with electrodes on its faces, which is d over the free crystal's permittivity, both along its normal, is 184 mV m/N, along c. The largest shear coefficient of any cut is 15.4 pC/N in size, with the field along any direction 34° from c, and the shear in a plane that contains the field. The hydrostatic coefficient, which is the polarisation that an equal pressure on all sides gives, is 4.7 pC/N in size. For a field along the polar axis, in whichever sense gives the larger result, the least of the three principal strain coefficients is −4.8 pC/N."]}, "run_times": {"this_property": ["r²SCAN+rVV10 finite-difference Γ-point phonons with their ground state (22 atoms, 3×3×3 k-mesh): 2.2 min on 16 vCPUs (AMD EPYC).", "r²SCAN DFPT permittivity and Born charges with their ground state (22 atoms, 3×3×3 k-mesh, further k-points of its own for the field's response): 21 s on 16 vCPUs (AMD EPYC).", "r²SCAN+rVV10 single point with Berry-phase polarisation, 3 runs (22 atoms, 36 k-points): 40 to 47 s each on 4 vCPUs (AMD EPYC), summing to 2.2 min.", "r²SCAN+rVV10 single point with Berry-phase polarisation, 2 runs (22 atoms, 36 k-points): 16 to 19 s each on 16 vCPUs (AMD EPYC).", "Together these used 59 vCPU-minutes."]}}